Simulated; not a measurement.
{"material": "Bi on AlGaSb₂(001)", "family": "semiconductors under one contact", "design": {"semiconductor": "AlGaSb2", "face": "(001)", "contact": "Bi"}, "name": "Bi on AlGaSb₂(001)", "semiconductor": "AlGaSb2", "semiconductor_face": "(001)", "contact": "Bi", "contact_structure": "arsenic type", "contact_space_group": "R-3m", "spin": "none, so any magnetic order is left out", "terminating_element": null, "segregated_element": null, "method": "Periodic cells of alternating semiconductor and contact, each with two interfaces and its own orientation of the contact, which takes the strain. The learned potential PET-MAD chose each cell's endings and arrangement. Our DFT code then relaxed all but the semiconductor's middle in r²SCAN (PAW, 480 eV). A barrier joins r²SCAN's Fermi level to the bulk's HSE06 band edges through the electrostatic potential in that middle, with spin–orbit coupling in the valence edge. It and the interface energy are means of the cell's two interfaces. The interface energy is against the bulk semiconductor and the strained contact, whose strain energy is the learned potential's, at the chemical potentials given, which are in the middle of any range that is left free, and against the pure element for any added atoms. That with no reservoir has each cell at the potentials that favour it least, of those that the two crystals allow with the difference between the two mixed elements held as given. A relaxation has settled once its forces are under 0.12 eV/Å and the next step promises under 0.03 eV, or once they are under 0.35 eV/Å and two steps have gained under 0.03 eV.", "check_against_measurements": {"summary": "The calculated electron barriers were compared with 84 published values, for cleanly laid metals and a few silicides on 16 semiconductors, and their difference between two semiconductors under one contact was 0.42 eV off (root mean square), or 0.38 eV without two partly finished cases. Diamond, SiC, GaN and ZnO were then set aside, as their barriers had been 0.6 to 1.2 eV off in separate checks of changing the contact, and on the other eleven it was 0.30 eV off, against 0.58 eV for predicting none, with barriers that were 0.16 eV too low on average, and nearly 0.4 eV on ZnS, ZnTe and CdTe. The difference between two contacts on one III–V crystal was worse than predicting none, and so was that between two nitrides or other such compounds on Si or Ge. On Ge, counting a later comparison, six of the seven contacts that were calculated under 0.35 eV measure 0.49 to 0.60. The ordered alloys, InAs, GaSb, AlSb, AlP, BP, BAs, BeTe, CdSe, the polar faces of CdS, compound contacts on any of these but Si and Ge, hole barriers, interface energies and the effect of changing the face are unchecked.", "properties": {"electron barrier": {"bar": "missed, with an error in a change of 0.42 eV, against a bar of 0.40 and 1.50 for predicting no change, once two partly finished cases are counted", "least_change_taken_as_resolved": "0.45 eV"}}, "failed": {"a barrier's change between two contacts on one III–V crystal": "an error in a change of 0.22 eV, against a bar of 0.40 and 0.17 for predicting no change", "a barrier's change between two nitrides or other such compounds on Si or Ge": "an error in a change of 0.36 eV, against a bar of 0.40 and 0.26 for predicting no change"}}, "notes": ["with one cell, the barrier is that of the arrangement found, and another search could give a different one", "every interface is clean and at 0 K; the search lets the outer 3 to 4 Å of each crystal mix, which for a reactive metal can take up most or all of the contact, as that may be only 11 Å thick", "the search is short and can miss the lowest arrangement, and the barriers have no image lowering or band bending", "the k-mesh is shifted to leave out the zone's centre, so states at a band's very edge aren't sampled; a negative barrier means that the Fermi level lies in the band, and its size is rough", "VASP supplied the band edges' small steps from the k-mesh to the true extrema, and the spin–orbit shift", "the two mixed elements' chemical potentials differ as the energies of formation of AlSb and GaSb do, or as nearly as the contact allows", "AlGaSb₂ is an ordered crystal, which stands for the alloy with equal parts", "a parent compound's calculated gap is 0.2 to 0.4 eV too narrow, so this crystal's is probably narrower than the real alloy's"], "caution": "Some of these results are doubtful; see the notes after them.", "electron_barrier_eV": 0.56, "hole_barrier_eV": 0.29, "hse06_band_gap_eV": 0.85, "interface_energy_J_per_m2": 0.49, "interface_energy_with_no_reservoir_J_per_m2": 0.58, "values_are": "means over the cells", "cells_without_a_result": 0, "barrier_standard_error_eV": 0.14, "barrier_standard_error_is": "from the 0.14 eV by which such a contact's cells usually scatter", "chemical_potentials_against_the_elements_eV": {"Al": -0.3, "Ga": -0.23, "Sb": -0.23, "Bi": 0.0}, "cells": [{"contact_face": "(10-11)", "contact_strains_percent": [0.4, -3.8], "area_angstrom2": 76.0, "formula": "Al16Bi32Ga20Sb32", "electron_barrier_eV": 0.56, "hole_barrier_eV": 0.29, "interface_energy_J_per_m2": 0.49, "rough_electron_barriers_at_the_semiconductors_upper_and_lower_faces_from_the_field_in_its_middle_eV": [0.47, 0.65], "k_mesh": [4, 4, 1], "largest_force_eV_per_angstrom": 0.064, "relaxation_settled": true, "thickest_mixed_layer_angstrom": 0.0, "contact_atoms": 32, "contact_atoms_over_3.6_angstrom_from_the_semiconductors": 24, "structure_from_the_learned_potential": {"lattice_angstrom": [[8.716, 0.0, 0.0], [0.0, 8.716, 0.0], [-0.453, 2.187, 42.143]], "species": ["Bi", "Bi", "Bi", "Bi", "Bi", "Bi", "Bi", "Bi", "Ga", "Ga", "Ga", "Ga", "Sb", "Sb", "Sb", "Sb", "Al", "Al", "Al", "Al", "Sb", "Sb", "Sb", "Sb", "Ga", "Ga", "Ga", "Ga", "Sb", "Sb", "Sb", "Sb", "Al", "Al", "Al", "Al", "Sb", "Sb", "Sb", "Sb", "Ga", "Ga", "Ga", "Ga", "Sb", "Sb", "Sb", "Sb", "Al", "Al", "Al", "Al", "Sb", "Sb", "Sb", "Sb", "Ga", "Ga", "Ga", "Ga", "Sb", "Sb", "Sb", "Sb", "Al", "Al", "Al", "Al", "Sb", "Sb", "Sb", "Sb", "Ga", "Ga", "Ga", "Ga", "Bi", "Bi", "Bi", "Bi", "Bi", "Bi", "Bi", "Bi", "Bi", "Bi", "Bi", "Bi", "Bi", "Bi", "Bi", "Bi", "Bi", "Bi", "Bi", "Bi", "Bi", "Bi", "Bi", "Bi"], "cartesian_positions_angstrom": [[2.144, 0.082, -17.589], [2.11, 4.332, -17.654], [6.345, 6.528, -17.483], [6.77, 2.177, -17.302], [8.341, 8.582, -16.014], [8.316, 4.498, -16.033], [4.172, 2.165, -15.683], [3.962, 6.527, -15.628], [4.426, 0.024, -13.948], [4.395, 4.322, -13.943], [0.026, 3.444, -13.512], [0.042, 0.938, -13.518], [2.257, 0.038, -12.343], [2.24, 4.334, -12.329], [6.542, 0.039, -12.308], [6.522, 4.331, -12.311], [2.158, 6.549, -10.827], [6.572, 6.543, -10.806], [2.255, 2.18, -10.741], [6.452, 2.184, -10.722], [4.359, 6.54, -9.279], [-0.0, 2.179, -9.276], [0.011, 6.538, -9.238], [4.349, 2.181, -9.127], [-0.0, 0.019, -7.708], [0.001, 4.339, -7.708], [4.357, -0.034, -7.681], [4.357, 4.395, -7.682], [6.537, 8.716, -6.152], [6.537, 4.358, -6.152], [2.179, 0.0, -6.152], [2.179, 4.358, -6.152], [6.537, 6.537, -4.608], [6.537, 2.179, -4.608], [2.179, 6.537, -4.608], [2.179, 2.179, -4.608], [8.716, 6.537, -3.064], [0.0, 2.179, -3.064], [4.358, 6.537, -3.064], [4.358, 2.179, -3.064], [0.0, 0.0, -1.532], [0.0, 4.358, -1.532], [4.358, 0.0, -1.532], [4.358, 4.358, -1.532], [6.537, 8.716, 0.0], [6.537, 4.358, 0.0], [2.179, 0.0, 0.0], [2.179, 4.358, 0.0], [6.537, 6.537, 1.544], [6.537, 2.179, 1.544], [2.179, 6.537, 1.544], [2.179, 2.179, 1.544], [8.716, 6.537, 3.088], [0.0, 2.179, 3.088], [4.358, 6.537, 3.088], [4.358, 2.179, 3.088], [0.0, 0.0, 4.62], [0.0, 4.358, 4.62], [4.358, 0.0, 4.62], [4.358, 4.358, 4.62], [6.537, 8.716, 6.152], [6.537, 4.358, 6.152], [2.179, 0.0, 6.152], [2.179, 4.358, 6.152], [6.502, 6.537, 7.684], [6.554, 2.179, 7.668], [2.208, 6.537, 7.697], [2.155, 2.178, 7.705], [8.707, 6.533, 9.175], [8.687, 2.179, 9.268], [4.382, 2.168, 9.211], [4.362, 6.527, 9.303], [8.528, 8.671, 10.743], [8.516, 4.398, 10.75], [4.515, 0.049, 10.811], [4.509, 4.284, 10.808], [2.131, 0.069, 12.216], [2.125, 4.309, 12.218], [6.571, 8.39, 12.607], [6.55, 4.663, 12.602], [2.357, 6.549, 14.215], [1.614, 2.186, 14.314], [7.221, 2.165, 14.252], [8.169, 6.535, 15.095], [4.644, 2.321, 16.928], [8.974, 4.307, 17.168], [4.482, 6.442, 16.992], [8.852, 8.793, 17.09], [2.244, 2.185, 18.757], [6.292, 4.366, 18.696], [1.891, 6.564, 18.631], [6.083, 8.726, 18.498], [3.096, 4.385, 20.814], [7.427, 6.678, 20.869], [3.338, 8.716, 20.894], [7.306, 2.135, 20.826], [0.488, 4.352, 22.425], [4.973, 6.505, 22.54], [0.728, 8.748, 22.518], [4.811, 2.237, 22.489]]}, "structure_relaxed_in_r2scan": {"lattice_angstrom": [[8.716, 0.0, 0.0], [0.0, 8.716, 0.0], [-0.5, 2.192, 42.177]], "species": ["Bi", "Bi", "Bi", "Bi", "Bi", "Bi", "Bi", "Bi", "Ga", "Ga", "Ga", "Ga", "Sb", "Sb", "Sb", "Sb", "Al", "Al", "Al", "Al", "Sb", "Sb", "Sb", "Sb", "Ga", "Ga", "Ga", "Ga", "Sb", "Sb", "Sb", "Sb", "Al", "Al", "Al", "Al", "Sb", "Sb", "Sb", "Sb", "Ga", "Ga", "Ga", "Ga", "Sb", "Sb", "Sb", "Sb", "Al", "Al", "Al", "Al", "Sb", "Sb", "Sb", "Sb", "Ga", "Ga", "Ga", "Ga", "Sb", "Sb", "Sb", "Sb", "Al", "Al", "Al", "Al", "Sb", "Sb", "Sb", "Sb", "Ga", "Ga", "Ga", "Ga", "Bi", "Bi", "Bi", "Bi", "Bi", "Bi", "Bi", "Bi", "Bi", "Bi", "Bi", "Bi", "Bi", "Bi", "Bi", "Bi", "Bi", "Bi", "Bi", "Bi", "Bi", "Bi", "Bi", "Bi"], "cartesian_positions_angstrom": [[2.155, 0.114, -17.559], [2.099, 4.269, -17.672], [6.38, 6.527, -17.536], [6.786, 2.192, -17.326], [8.34, 8.588, -16.038], [8.353, 4.508, -16.032], [4.179, 2.178, -15.706], [3.969, 6.541, -15.668], [4.415, 0.018, -13.954], [4.381, 4.34, -13.951], [0.015, 3.428, -13.522], [0.028, 0.929, -13.529], [2.245, 0.028, -12.357], [2.228, 4.339, -12.346], [6.526, 0.035, -12.312], [6.51, 4.326, -12.32], [2.156, 6.544, -10.822], [6.559, 6.538, -10.804], [2.252, 2.181, -10.75], [6.442, 2.182, -10.721], [4.354, 6.539, -9.265], [-0.002, 2.179, -9.267], [0.004, 6.539, -9.232], [4.341, 2.181, -9.123], [0.0, 0.016, -7.703], [0.001, 4.344, -7.704], [4.357, -0.032, -7.675], [4.356, 4.394, -7.675], [6.537, 8.716, -6.152], [6.537, 4.358, -6.152], [2.179, 0.0, -6.152], [2.179, 4.358, -6.152], [6.537, 6.537, -4.608], [6.537, 2.179, -4.608], [2.179, 6.537, -4.608], [2.179, 2.179, -4.608], [8.716, 6.537, -3.064], [0.0, 2.179, -3.064], [4.358, 6.537, -3.064], [4.358, 2.179, -3.064], [0.0, 0.0, -1.532], [0.0, 4.358, -1.532], [4.358, 0.0, -1.532], [4.358, 4.358, -1.532], [6.537, 8.716, 0.0], [6.537, 4.358, 0.0], [2.179, 0.0, 0.0], [2.179, 4.358, 0.0], [6.537, 6.537, 1.544], [6.537, 2.179, 1.544], [2.179, 6.537, 1.544], [2.179, 2.179, 1.544], [8.716, 6.537, 3.088], [0.0, 2.179, 3.088], [4.358, 6.537, 3.088], [4.358, 2.179, 3.088], [0.0, 0.0, 4.62], [0.0, 4.358, 4.62], [4.358, 0.0, 4.62], [4.358, 4.358, 4.62], [6.537, 8.716, 6.152], [6.537, 4.358, 6.152], [2.179, 0.0, 6.152], [2.179, 4.358, 6.152], [6.502, 6.538, 7.694], [6.544, 2.179, 7.681], [2.206, 6.537, 7.71], [2.142, 2.179, 7.722], [8.703, 6.537, 9.189], [8.671, 2.18, 9.295], [4.369, 2.181, 9.224], [4.364, 6.538, 9.325], [8.502, 8.666, 10.773], [8.51, 4.41, 10.775], [4.543, 0.066, 10.822], [4.548, 4.296, 10.821], [2.127, 0.061, 12.219], [2.136, 4.316, 12.224], [6.551, 8.377, 12.642], [6.559, 4.678, 12.644], [2.369, 6.552, 14.231], [1.602, 2.185, 14.312], [7.204, 2.165, 14.276], [8.19, 6.535, 15.14], [4.662, 2.312, 16.99], [8.93, 4.242, 17.108], [4.481, 6.403, 16.946], [8.838, 8.833, 17.043], [2.281, 2.191, 18.832], [6.275, 4.374, 18.669], [1.902, 6.538, 18.574], [6.09, 8.682, 18.422], [3.058, 4.41, 20.836], [7.541, 6.702, 20.911], [3.278, 8.687, 20.918], [7.338, 2.074, 20.821], [0.441, 4.328, 22.421], [5.042, 6.519, 22.491], [0.706, 8.773, 22.574], [4.874, 2.225, 22.463]]}}], "notes_on_the_results": {"notes": ["the search could add or remove atoms at the chemical potentials given, as if from a reservoir, and the interface energy includes what that gained; had the two crystals been their only source, with pure elements left over or the alloy's proportions shifted, the same cells would give 0.58 J/m², or less if those elements reacted in turn", "along (001) this ordered alloy is a stack of pure planes, and the search tried only three of each face's four endings, so which parent compound's layer meets the contact, and a surplus of up to a plane, may come from that limit or from only a slight preference"]}, "run_times": ["structure search with the learned potential PET-MAD (100 atoms): 540 s on 16 vCPUs (AMD EPYC).", "r²SCAN relaxation in our DFT code (100 atoms): 212 s on 16 vCPUs (Intel Xeon).", "r²SCAN single point in our DFT code (100 atoms): 525 s on 16 vCPUs (AMD EPYC)."]}